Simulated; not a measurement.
{"material": "amorphous Ga₀.₅Zr₀.₅O₁.₅N₀.₁₇ on GaN", "family": "amorphous insulators on GaN and silicon carbide", "design": {"channel": "GaN", "host": "Zr", "guest": "Ga", "share": 0.5, "nitrogen": 0.1}, "what": "one cell of amorphous Ga₀.₅Zr₀.₅O₁.₅N₀.₁₇", "formula": "Ga21Zr21N7O63", "method": "Quenched from the melt with the learned potential PET-MAD, which also gave the vibrations, and relaxed with its cell in r²SCAN (our DFT code). The gap with vibrations is from one snapshot, so its difference from the gap at rest is noisy. A gap is at Γ. It passes over one filled level for every 20 anions, and up to as many empty ones that are spread over fewer than ten atoms. The optical permittivity is from r²SCAN in VASP.", "check_against_measurements": {"summary": "Barriers for holes were compared with 18 photoemission values from three groups, mostly of simple oxides on GaN. A change of insulator within one group's values was 0.63 eV off, against 1.03 eV for predicting no change, but among the metal oxides alone it was hardly better than predicting no change. Barriers for electrons failed the same check (1.6 eV off, no better than no change), and oxynitrides, the interface's own dipole and the other properties are unchecked.", "properties": {"barrier for holes": {"bar": "missed, with an error in a change of 0.63 eV, where 0.5 was allowed and predicting no change gives 1.03", "least_change_taken_as_resolved": "0.65 eV"}}, "failed": {"barrier for electrons": "an error in a change of 1.63 eV, against a bar of 0.50 and 1.60 for predicting no change"}}, "known_limit": "Against 12 measured cases on GaN and SiC, ten of this method's conduction edges were within about 0.8 eV, as often high as low. MgO's was about 3 eV too low, and that of an oxide of Al and Ti 1.5 eV too high. So a change in the barrier for electrons between insulators was no better than predicting none.", "caveats": ["By our own rule, a cell is partly crystallised if its cations' strongest Bragg peak is over half a perfect crystal's. Glassy ones have 0.15 to 0.4 of it, and some lie between.", "The hybrid's gaps of these glasses can miss those of real films by about 2 eV either way. Silica's is 9.9 eV against a measured 8.9 (Afanas'ev and Stesmans, 2000), and MgO's barriers on GaN are 2.3 eV for holes and 0.1 for electrons, against a measured 1.2 and 2.8 (Supardan and colleagues, 2019)."], "quench_ps": 14.1, "partly_crystallised": false, "density_g_cm3": 4.927, "optical_permittivity_zz": 4.08, "gap_ev": {"r2scan": 3.765, "hse06": 4.797, "dielectric_dependent_pbe0": 5.496, "dielectric_dependent_pbe0_with_vibrations": 5.372}, "cations": {"Ga": {"anions_around": 4.095, "median_bond_angstrom": 1.873}, "Zr": {"anions_around": 6.095, "median_bond_angstrom": 2.121}}, "largest_force_left_ev_angstrom": 0.039, "structure_from_learned_potential": {"lattice_angstrom": [[11.478, 0.0, 0.0], [0.0, 11.478, 0.0], [0.0, 0.0, 11.478]], "sites_fractional": [["Zr", 0.9737, 0.4041, 0.9735], ["Ga", 0.452, 0.5708, 0.6387], ["O", 0.1844, 0.6715, 0.946], ["Zr", 0.5528, 0.0185, 0.3152], ["N", 0.9119, 0.4909, 0.7968], ["O", 0.7445, 0.033, 0.3248], ["Zr", 0.2272, 0.9072, 0.729], ["Zr", 0.2076, 0.3951, 0.7207], ["Zr", 0.2873, 0.0369, 0.0768], ["O", 0.9751, 0.7588, 0.1405], ["Ga", 0.4837, 0.5969, 0.3905], ["O", 0.3822, 0.004, 0.2546], ["O", 0.4362, 0.6283, 0.2379], ["O", 0.993, 0.5117, 0.2921], ["O", 0.4196, 0.2128, 0.3801], ["O", 0.0969, 0.3663, 0.1014], ["O", 0.5963, 0.8366, 0.9769], ["O", 0.75, 0.9865, 0.8382], ["O", 0.7339, 0.628, 0.886], ["Zr", 0.5295, 0.7492, 0.1293], ["O", 0.5273, 0.0113, 0.4816], ["O", 0.188, 0.1139, 0.4555], ["O", 0.4836, 0.4266, 0.3781], ["Zr", 0.0453, 0.1078, 0.3334], ["O", 0.9209, 0.7706, 0.8634], ["Zr", 0.8597, 0.9279, 0.4296], ["N", 0.3021, 0.3286, 0.5791], ["O", 0.7546, 0.5005, 0.3031], ["O", 0.5188, 0.9666, 0.758], ["Zr", 0.0317, 0.6383, 0.8354], ["O", 0.1054, 0.6978, 0.4388], ["Ga", 0.7078, 0.9527, 0.9885], ["Zr", 0.4357, 0.3174, 0.2296], ["Ga", 0.4947, 0.491, 0.0196], ["O", 0.3643, 0.8307, 0.0726], ["O", 0.2707, 0.8337, 0.5771], ["Ga", 0.2944, 0.5507, 0.2122], ["Zr", 0.8473, 0.3697, 0.3975], ["O", 0.5481, 0.6715, 0.7068], ["Ga", 0.3257, 0.6492, 0.871], ["Ga", 0.0621, 0.1279, 0.8534], ["Zr", 0.9019, 0.9276, 0.7625], ["O", 0.3465, 0.7908, 0.8018], ["O", 0.7943, 0.293, 0.2329], ["O", 0.9644, 0.5824, 0.9994], ["O", 0.0714, 0.989, 0.7425], ["Ga", 0.4768, 0.04, 0.6283], ["O", 0.8634, 0.8865, 0.5981], ["N", 0.2563, 0.4148, 0.3008], ["Zr", 0.2438, 0.3185, 0.9962], ["Ga", 0.5648, 0.1492, 0.0527], ["O", 0.5676, 0.4048, 0.1341], ["O", 0.8147, 0.8685, 0.067], ["O", 0.5797, 0.8666, 0.2403], ["Ga", 0.3087, 0.431, 0.4551], ["Ga", 0.9688, 0.1847, 0.6171], ["O", 0.1348, 0.4232, 0.8871], ["Ga", 0.2152, 0.7658, 0.0763], ["Zr", 0.2021, 0.6806, 0.5738], ["N", 0.4601, 0.6409, 0.9687], ["Ga", 0.0961, 0.3909, 0.2622], ["O", 0.8549, 0.7463, 0.3732], ["O", 0.9247, 0.3272, 0.5603], ["O", 0.0953, 0.5211, 0.6503], ["N", 0.1082, 0.2239, 0.7085], ["O", 0.3478, 0.3323, 0.8446], ["O", 0.2827, 0.9803, 0.8975], ["O", 0.9444, 0.0893, 0.4837], ["Zr", 0.5382, 0.3017, 0.5041], ["O", 0.5772, 0.2057, 0.9042], ["Zr", 0.9767, 0.9422, 0.0989], ["Ga", 0.7572, 0.6238, 0.414], ["N", 0.3574, 0.5867, 0.5014], ["O", 0.3558, 0.2212, 0.1024], ["O", 0.9357, 0.2413, 0.9118], ["O", 0.5601, 0.1799, 0.2125], ["O", 0.1509, 0.9123, 0.0947], ["Ga", 0.2303, 0.1782, 0.5995], ["O", 0.9718, 0.0096, 0.9374], ["Ga", 0.3012, 0.1044, 0.3448], ["Ga", 0.7855, 0.1364, 0.1973], ["O", 0.4614, 0.0315, 0.0278], ["Ga", 0.9328, 0.4684, 0.6375], ["N", 0.7243, 0.1048, 0.0478], ["Ga", 0.7255, 0.4249, 0.1641], ["O", 0.5307, 0.426, 0.6324], ["O", 0.1882, 0.1162, 0.2256], ["O", 0.611, 0.6634, 0.4457], ["O", 0.7196, 0.3203, 0.7806], ["Zr", 0.7764, 0.1735, 0.8636], ["O", 0.174, 0.1614, 0.9721], ["O", 0.6982, 0.2952, 0.4566], ["Zr", 0.446, 0.9057, 0.8951], ["O", 0.682, 0.6511, 0.1182], ["O", 0.1181, 0.7483, 0.7224], ["O", 0.3489, 0.4484, 0.0882], ["O", 0.3136, 0.5548, 0.7389], ["Zr", 0.0132, 0.6838, 0.2953], ["O", 0.8745, 0.1139, 0.7248], ["O", 0.5261, 0.1958, 0.6478], ["Ga", 0.5813, 0.6471, 0.8548], ["O", 0.5755, 0.4605, 0.8795], ["O", 0.9432, 0.0961, 0.1822], ["Ga", 0.7551, 0.4646, 0.8553], ["O", 0.3166, 0.0547, 0.6532], ["O", 0.186, 0.6643, 0.1982], ["O", 0.0069, 0.2826, 0.3413], ["Zr", 0.8279, 0.6956, 0.0286], ["O", 0.9973, 0.9282, 0.3234], ["O", 0.7946, 0.4199, 0.0175], ["Zr", 0.5211, 0.3145, 0.7836], ["O", 0.8465, 0.5241, 0.5091]]}, "structure_after_r2scan": {"lattice_angstrom": [[11.51, -0.177, -0.038], [-0.177, 11.601, -0.005], [-0.038, -0.005, 11.325]], "sites_fractional": [["Zr", 0.9745, 0.4067, 0.9728], ["Ga", 0.4527, 0.568, 0.641], ["O", 0.1841, 0.671, 0.9465], ["Zr", 0.5514, 0.021, 0.3138], ["N", 0.9168, 0.4953, 0.7959], ["O", 0.7443, 0.0331, 0.3234], ["Zr", 0.2247, 0.9071, 0.7294], ["Zr", 0.2059, 0.3969, 0.718], ["Zr", 0.2855, 0.0408, 0.0744], ["O", 0.9758, 0.76, 0.1424], ["Ga", 0.486, 0.5948, 0.3916], ["O", 0.3804, 0.0056, 0.2534], ["O", 0.4356, 0.6275, 0.2383], ["O", 0.9929, 0.5067, 0.2918], ["O", 0.4163, 0.2146, 0.3804], ["O", 0.0952, 0.366, 0.1013], ["O", 0.5953, 0.84, 0.9786], ["O", 0.7501, 0.988, 0.8388], ["O", 0.7372, 0.6266, 0.8858], ["Zr", 0.5289, 0.7488, 0.1312], ["O", 0.5235, 0.0149, 0.4815], ["O", 0.1875, 0.1132, 0.457], ["O", 0.4829, 0.4274, 0.3785], ["Zr", 0.0446, 0.1113, 0.3345], ["O", 0.9214, 0.7757, 0.8678], ["Zr", 0.8562, 0.9254, 0.4262], ["N", 0.3046, 0.3268, 0.582], ["O", 0.7573, 0.4983, 0.3], ["O", 0.5159, 0.9703, 0.7609], ["Zr", 0.0274, 0.6469, 0.8408], ["O", 0.11, 0.698, 0.4364], ["Ga", 0.7107, 0.9534, 0.9911], ["Zr", 0.4367, 0.317, 0.2292], ["Ga", 0.4943, 0.4926, 0.0199], ["O", 0.3676, 0.8231, 0.0731], ["O", 0.272, 0.8348, 0.5763], ["Ga", 0.2932, 0.5488, 0.2118], ["Zr", 0.8464, 0.3689, 0.3973], ["O", 0.5494, 0.6727, 0.7058], ["Ga", 0.3265, 0.6506, 0.8731], ["Ga", 0.0601, 0.1284, 0.8521], ["Zr", 0.8989, 0.9305, 0.763], ["O", 0.3448, 0.7902, 0.8007], ["O", 0.796, 0.292, 0.2313], ["O", 0.9607, 0.5835, 0.0041], ["O", 0.0701, 0.9853, 0.74], ["Ga", 0.4739, 0.0425, 0.63], ["O", 0.8581, 0.8867, 0.5969], ["N", 0.2546, 0.4142, 0.301], ["Zr", 0.2419, 0.3182, 0.9973], ["Ga", 0.5669, 0.1488, 0.0526], ["O", 0.5677, 0.4052, 0.1329], ["O", 0.8168, 0.8713, 0.0706], ["O", 0.5767, 0.8702, 0.2417], ["Ga", 0.3078, 0.4292, 0.4569], ["Ga", 0.9685, 0.1856, 0.6149], ["O", 0.1355, 0.4173, 0.8861], ["Ga", 0.2159, 0.7658, 0.0791], ["Zr", 0.208, 0.68, 0.5725], ["N", 0.4633, 0.64, 0.9679], ["Ga", 0.0952, 0.3893, 0.2642], ["O", 0.8606, 0.7435, 0.372], ["O", 0.9201, 0.3258, 0.5622], ["O", 0.1016, 0.5117, 0.6338], ["N", 0.1076, 0.2225, 0.7084], ["O", 0.3478, 0.333, 0.8474], ["O", 0.2803, 0.9745, 0.8984], ["O", 0.9427, 0.087, 0.4835], ["Zr", 0.5362, 0.3031, 0.5048], ["O", 0.5782, 0.2093, 0.9051], ["Zr", 0.9803, 0.943, 0.1036], ["Ga", 0.7609, 0.6207, 0.4114], ["N", 0.3595, 0.5848, 0.5019], ["O", 0.3528, 0.2221, 0.1032], ["O", 0.9343, 0.2444, 0.9122], ["O", 0.5583, 0.1831, 0.2125], ["O", 0.1535, 0.9093, 0.0964], ["Ga", 0.2307, 0.1776, 0.603], ["O", 0.9729, 0.0118, 0.9391], ["Ga", 0.3001, 0.1014, 0.3458], ["Ga", 0.7907, 0.1363, 0.1963], ["O", 0.4582, 0.034, 0.0273], ["Ga", 0.9371, 0.4684, 0.6353], ["N", 0.7237, 0.1052, 0.0475], ["Ga", 0.7261, 0.4195, 0.1616], ["O", 0.5312, 0.4269, 0.6337], ["O", 0.1865, 0.1129, 0.2254], ["O", 0.6168, 0.6623, 0.4414], ["O", 0.7215, 0.3226, 0.7791], ["Zr", 0.7755, 0.1767, 0.862], ["O", 0.1754, 0.1591, 0.9705], ["O", 0.6944, 0.2964, 0.4539], ["Zr", 0.4454, 0.9036, 0.8984], ["O", 0.6812, 0.6561, 0.1192], ["O", 0.1177, 0.7435, 0.7202], ["O", 0.349, 0.4482, 0.0882], ["O", 0.3135, 0.5546, 0.7404], ["Zr", 0.016, 0.6764, 0.2942], ["O", 0.876, 0.1143, 0.7258], ["O", 0.524, 0.1978, 0.6492], ["Ga", 0.5845, 0.6439, 0.8544], ["O", 0.5758, 0.462, 0.8789], ["O", 0.9459, 0.1006, 0.1779], ["Ga", 0.7574, 0.4659, 0.8531], ["O", 0.3144, 0.0554, 0.6564], ["O", 0.1854, 0.6597, 0.1978], ["O", 0.0059, 0.2818, 0.3458], ["Zr", 0.8277, 0.6992, 0.0324], ["O", 0.9911, 0.9354, 0.3166], ["O", 0.7942, 0.4152, 0.014], ["Zr", 0.5173, 0.3156, 0.7861], ["O", 0.8487, 0.5226, 0.5074]]}, "run_times": ["r²SCAN and HSE06 on the channel's crystal in our DFT code (4 atoms): 11 s on 16 vCPUs (Intel Xeon).", "melt, quench and vibrations of the glass with PET-MAD, 6 runs (112 atoms): 2,279 to 2,436 s each on 4 vCPUs (AMD EPYC).", "r²SCAN relaxation of the glass in our DFT code, 6 runs (112 atoms): 218 to 1,374 s each on 16 vCPUs (AMD EPYC, Intel Xeon).", "levels of the glass in our DFT code, once with HSE06 and twice with dielectric-dependent PBE0, 6 runs (112 atoms): 276 to 1,089 s each on 16 vCPUs (AMD EPYC, Intel Xeon).", "melt and quench of the insulator on the channel with PET-MAD, 10 runs (294 atoms): 595 to 1,706 s each on 16 vCPUs (AMD EPYC, Intel Xeon).", "r²SCAN relaxation of the stack in our DFT code, 10 runs (384 atoms): 383 to 721 s each on 16 vCPUs (AMD EPYC, Intel Xeon)."]}